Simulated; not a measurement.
{"formula": "BiCoPaO5", "space_group": "C2/c", "property": "band gap", "method": {"name": "HSE06, without phonons or spin–orbit coupling, but for the values that name the coupling", "program": "dft", "known_error": "In our tests on 44 magnetic insulators of 3d metals, HSE06 missed the measured gap, mostly an edge of absorption, by 0.7 eV on average, and was usually too wide."}, "notes": ["Whether the gap is direct is judged in the zone of the magnetic cell, which is twice as large as the crystal's primitive cell and folds its bands.", "Excitations within a partly filled d shell can absorb light far below this gap.", "That is with the moments along c, and is only an estimate, since a magnet's band edges may be other states in the two methods.", "The remaining notes are on the crystal's structure and ground state.", "Few compounds of Pa have been made, so a missing competing phase is likelier than usual.", "r²SCAN+U can choose the wrong magnetic order, or give one to a crystal that really has none."], "caution": "The crystal's structure or ground state is in some doubt; see the notes after the results.", "values": {"band_gap_eV": 2.68, "gap_type": "indirect, but nearly direct", "least_direct_gap_eV": 2.71, "band_gap_with_spin_orbit_eV": 2.47, "sizes_of_the_largest_moments_within_atomic_spheres_μB": {"Co": 2.49}}, "structure": {"cell": {"a": 6.903, "b": 9.861, "c": 7.783, "beta": 111.52}, "sites": [["Bi", "4e", 0, 0.3682, 0.25], ["Co", "4e", 0, 0.6892, 0.25], ["Pa", "4a", 0, 0, 0], ["O", "4e", 0, 0.0968, 0.25], ["O", "8f", 0.1365, 0.1819, 0.6449], ["O", "8f", 0.1611, 0.4528, 0.9241]], "relaxed_in": "r²SCAN+U (U = 2.3 eV on Co)", "starting_structure": "a calculated one from the Alexandria database"}, "ground_state": {"method": "r²SCAN+U", "program": "dft", "energy_above_hull_meV_per_atom": 164, "band_gap_eV": 1.96, "band_gap_with_spin_orbit_eV": 1.75, "magnetic_order": "antiferromagnetic"}, "notes_on_the_results": {"notes": ["The gap with spin–orbit coupling is HSE06's, less the 0.21 eV that the coupling takes from the gap in r²SCAN+U on this structure.", "The remaining notes are on the crystal's structure and ground state.", "The ground state's band edges weren't searched for again with spin–orbit coupling, so its gap with that may be too wide."]}, "run_times": {"this_property": ["HSE06 single point with band energies (32 atoms, 20 k-points, bands at 6 k-points, spin-polarised): 14 min on 32 vCPUs (Intel Xeon)."]}}